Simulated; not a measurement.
{"formula": "BaCa2MgZn4", "space_group": "R-3m", "property": "optical response and colour of a metal", "method": {"name": "r²SCAN", "program": "dft", "known_error": "In our tests on 21 metals, its reflectance near 633 nm missed the measured one by 4 percentage points in the median, but by 19 to 28 in copper, TiN and AuAl₂, and in an earlier test by 38 in VN."}, "notes": ["The spectrum is that of independent particles, without local fields or spin–orbit coupling. The free electrons' damping isn't calculated, but taken as 0.1 eV. The transitions between bands are smeared by 0.1 eV, and their lifetimes, which would smooth peaks and dips, are left out.", "A reflectance is a flat surface's at normal incidence, and the colour is that of its mirror reflection in daylight. They and ε are means over polarisations. The film is free-standing and has that mean ε, and the sunlight is AM1.5G. The sphere is far smaller than the wavelength, and a value for a range is a mean over photon energy.", "The lowest plasmon is taken as the first energy at which ε₁ rises through zero with an ε₂ under 2, or under 5 if that zero is sharp. The strongest peak of energy loss can lie far higher. Over 8 eV ε₁ often grazes zero, so the plasmon can be many eV wide, and another zero could have counted. Its energy hasn't been tested against measurement."], "structure": {"cell": {"a": 5.032, "c": 29.177}, "sites": [["Ba", "3a", 0, 0, 0], ["Ca", "6c", 0, 0, 0.2283], ["Mg", "3b", 0, 0, 0.5], ["Zn", "6c", 0, 0, 0.1186], ["Zn", "6c", 0, 0, 0.4069]], "relaxed_in": "r²SCAN", "starting_structure": "a calculated one from the Alexandria database"}, "values": {"unscreened_plasma_energy_of_free_electrons_eV": 2.68, "least_unscreened_plasma_energy_over_polarisations_eV": 2.61, "polarisation_of_plasmon_and_onset": "none, as they are those of the mean ε", "lowest_plasmon_eV": 9.87, "interband_onset_eV": null, "reflectance_percent": {"450 nm": 56, "550 nm": 66, "633 nm": 68, "650 nm": 69}, "permittivity_at_633_nm": {"ε1": -10, "ε2": 12}, "interband_ε2": {"0.5 eV": 83, "0.75 eV": 59, "1 eV": 40, "1.25 eV": 31, "1.5 eV": 21, "2 eV": 12, "3 eV": 6.1, "5 eV": 3.0}, "plasmonic_quality_−ε1/ε2_at_633_nm": 0.83, "colour_CIELAB": {"L*": 85, "a*": -2, "b*": 8, "C*": 8}, "sunlight_absorbed_by_an_opaque_piece_percent": 33, "daylight_through_a_10_nm_film_percent": 36, "width_of_hyperbolic_range_eV": 0.0, "absorption_of_a_small_sphere_in_water_um2_per_um3": {"400 to 700 nm": 30, "700 to 1350 nm": 4.8}, "mean_interband_ε2_from_800_to_2500_nm": 44}, "ground_state": {"method": "r²SCAN", "program": "dft", "energy_above_hull_meV_per_atom": 126, "magnetic_order": "none"}, "notes_on_the_results": {"notes": ["The free electrons' plasma energy is 2.68 eV (2.6 across c and 2.8 along c). With the transitions between bands, the lowest plasmon lies at 9.87 eV, where the mean ε₁ rises through zero and ε₂, with the free electrons' part, is 0.58.", "The mean ε₂ of the transitions between bands is already over 1 at 0.3 eV, the lowest energy that is looked at, so no onset is given. A clear window, in which it stays under 1 just above the plasmon, is looked for only where the plasmon lies under 5 eV.", "At 633 nm, by axis, ε is −7.9 + 14i across c and −14 + 7.3i along c. Depending on the polarisation, it reflects 62% across c and 80% along c, a contrast of 18 points.", "The absorption of a small sphere of it in water has no strong, clear peak between 0.5 and 5 eV, but rises to 171 μm² per μm³ by 5 eV. The sphere's plasmon needs ε₁ near −3.5 and a small ε₂.", "From 4.15 eV to 4.42 eV, ε₁ is negative for one polarisation and positive for another. But to count as hyperbolic it has to be larger in size than ε₂ in both, and no such range is 0.05 eV wide. Within that stretch it comes nearest at 4.20 eV, where ε is −3.8 + 5.0i across c and 0.10 + 4.2i along c."]}, "run_times": {"this_property": ["r²SCAN single point with independent-particle optics (8 atoms, 338 k-points, 169-point k-mesh for the optics, 119 bands, k·p interpolation between the k-points): 60 s on 4 vCPUs (Intel Xeon)."]}}